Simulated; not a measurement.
{"formula": "Sc2TiIn", "space_group": "Ama2", "property": "magnetic ground state among collinear orders", "method": {"name": "r²SCAN", "program": "dft", "known_error": "On metals with no moment on V to Ni or in an f shell in our tests, it told rightly whether a magnet has a net moment or is an antiferromagnet in 4 of 7, gave moments to 7 of 18 that have no magnetic order, and made weak magnets' moments several times too large. Its competing phases and elements may have used any of our builds. Put on one zero, their energies agreed within 0.13 meV per atom in nine of ten, but about one magnetic run in fifty ended in another state."}, "notes": ["The moments are spins alone, and a site's is that within a sphere whose radius is about 0.4 of its atom's shortest bond.", "A label such as Sc1 counts that element's sites, in the structure's order.", "The polarisation is averaged over about 0.1 eV.", "r²SCAN can give a metal moments that are too large, or that the real one lacks, and can choose the wrong order."], "caution": "Some of these results are doubtful; see the notes after them.", "structure": {"cell": {"a": 5.074, "b": 11.08, "c": 6.146}, "sites": [["Sc", "4b", 0.25, 0.0782, 0], ["Sc", "4b", 0.25, 0.3239, 0.2455], ["Ti", "4b", 0.25, 0.0731, 0.5007], ["In", "4b", 0.25, 0.3334, 0.7478]], "relaxed_in": "r²SCAN", "starting_structure": "a calculated one from the Open Quantum Materials Database"}, "values": {"magnetic_order": "ferromagnetic", "kind_of_order_is_decided_in_this_method": true, "net_moment_μB_per_formula_unit": 2.72, "magnetisation_T": 0.37, "site_moments_μB": {"Sc1": 0.33, "Sc2": 0.35, "Ti": 1.46, "In": -0.09}, "spin_polarisation_at_fermi_level_percent": 53, "list_of_orders": [{"order": "parallel spins", "energy_meV_per_magnetic_atom": 0}, {"order": "spins opposed in none of the Ti–Ti pairs at 3.01 Å, 1/4 at 5.59 Å and 1/4 at 6.34 Å", "energy_meV_per_magnetic_atom": 16.0}, {"order": "spins opposed in none of the Ti–Ti pairs at 3.01 Å, half at 5.59 Å and half at 6.34 Å", "energy_meV_per_magnetic_atom": 41}, {"order": "spins opposed in all of the Ti–Ti pairs at 3.01 Å, none at 5.59 Å and all at 6.34 Å", "energy_meV_per_magnetic_atom": 45}]}, "ground_state": {"method": "r²SCAN", "program": "dft", "energy_above_hull_meV_per_atom": 55}, "notes_on_the_results": {"notes": ["By their coarse meshes of k-points, the list's energies can be several meV off.", "This is the lowest state found from 11 collinear starts. The list's distances and energies, per Ti, are from rougher runs with fewer k-points, on the structure relaxed from parallel spins. With the two compared states relaxed and with the full k-points, the best other state of short period (spins opposed in all of the pairs at 3.01 Å, none at 5.59 Å and all at 6.34 Å) lies 22 meV per Ti higher. An order that turns over less often, as with two layers up and two down, or unevenly, as with one spin in four, lies closer to parallel spins, at +12.1 meV per Ti with the full k-points, but isn't counted as the best other state. The list leaves out further states, from +54 up."]}}